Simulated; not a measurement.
{"formula": "Sc3MnAl3Si2", "space_group": "P-62m", "property": "vacancy", "of": {"defect": "Sc vacancy", "charge": 0}, "method": {"name": "r²SCAN supercell, relaxed in a fixed cell", "program": "dft", "known_error": "In 25 pure metals the vacancy's energy was 0.3 eV from the measured one on average and up to 1.1 eV off; no alloy or metallic compound was checked, and of magnetic compounds only two oxides, whose O vacancies were 0.3 and 0.9 eV too high."}, "notes": ["It is in an antiferromagnetic supercell of 54 atoms that repeats every 10.4 Å.", "In the compound the chemical potential of Sc is at most its element's, and wherever it is lower, the vacancy costs less by as much.", "The remaining notes are on the crystal's structure and ground state.", "r²SCAN can give a metal moments that are too large, or that the real one lacks, and can choose the wrong order."], "structure": {"cell": {"a": 6.634, "c": 4.022}, "sites": [["Sc", "3f", 0.4191, 0, 0], ["Mn", "1a", 0, 0, 0], ["Al", "3g", 0.758, 0, 0.5], ["Si", "2d", "1/3", "2/3", 0.5]], "relaxed_in": "r²SCAN", "starting_structure": "a calculated one from the Open Quantum Materials Database"}, "values": {"formation_energy_with_its_atom_put_in_its_element_eV": 3.29, "the_same_with_no_atom_moved_eV": 3.39, "element_as": "hcp Sc (space group P6_3/mmc, ferromagnetic in r²SCAN, unlike the real metal; the moments lower that metal by about 40 meV per Sc atom)", "change_of_net_moment_muB": 0.5}, "ground_state": {"method": "r²SCAN", "program": "dft", "energy_above_hull_meV_per_atom": 0, "magnetic_order": "antiferromagnetic"}, "notes_on_the_results": {"notes": ["Relaxing moves the nearest atoms: 1 Mn by 0.04 Å inwards; 4 Si by 0.01 Å inwards; 6 Al by between 0.10 Å inwards and 0.01 Å outwards.", "A learned potential (PET-OMat) gave DFT its first guess. It also pushed the atoms around this vacancy to look for other minima, and the lowest that it reached in that way led DFT to the same energy as another starting structure."]}, "run_times": {"this_property": ["The learned potential PET-OMat, relaxations of a supercell with a vacancy (53 atoms, 1 defect position): 26 s on 16 vCPUs (Intel Xeon).", "r²SCAN relaxation in a fixed cell, 3 runs (3×3×3 k-mesh, spin-polarised): from 60 s (53 atoms, 4 steps) to 76 s (53 atoms, 6 steps) on 16 vCPUs (AMD EPYC), summing to 3.4 min.", "r²SCAN single point, 4 runs (spin-polarised): from 36 s (53 atoms, 3×3×3 k-mesh) to 6.6 min (53 atoms, 175 k-points) on 16 vCPUs, summing to 11 min.", "r²SCAN single point (18 atoms, 81 k-points, spin-polarised): 25 s on 4 vCPUs (Intel Xeon).", "Together these used 4.0 vCPU-hours.", "Its runs, timed or not, include those on the perfect crystal, but not any shared ones behind its element's energy."]}}